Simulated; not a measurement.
{"formula": "Zr3O3N2", "space_group": "Cmcm", "property": "phonon spectrum", "method": {"name": "harmonic phonons by finite displacements in r²SCAN", "program": "The DFT code for the forces and phonopy 4.13 for the interpolation, with our own scripts for the force constants and sums", "known_error": "In our tests of r²SCAN on insulators without moments, the highest optical frequency at Γ, without any longitudinal shift, was typically 1.3% from the measured one (91 crystals) and the entropy at 298 K 1.2% (62), with nine in ten within about 6 and 4%, but one soft polar mode was 30% too low."}, "notes": ["The force constants are from frozen waves at 6 distinct wavevectors, on a superlattice that is at least 8 Å across.", "The LO–TO splitting is from Born charges and ε∞ found by perturbation theory with r²SCAN.", "The optical frequencies at Γ are without the shift of the longitudinal modes.", "The sums over the modes are given whether or not the crystal survives to each temperature, and leave out anharmonicity and thermal expansion.", "An instability between the calculated wavevectors could be missed, as could a weak one to a uniform strain.", "The Debye temperature is that of a Debye spectrum with the same mean frequency, and can lie far from the usual one, which rests on the sound waves.", "The dispersion's lines are in the reciprocal axes of the conventional cell, and run from Γ up to the wave that doubles the primitive cell. A point with * is interpolated, which is least sure for the lowest branches, and can make a real mode imaginary. At ζ = 0 the longitudinal modes have their shift for that direction. On a superlattice under 10 Å across, a low mode with * can be off by half or more, as one was in our test of HfVGe. Here the interpolation may well make the lowest modes too soft.", "Wavevectors q are in the reciprocal axes of the conventional cell. After ≡ comes the shortest equivalent one.", "The remaining notes are on the crystal's structure and ground state.", "The gap in r²SCAN is typically 20 to 30% too narrow, by our tests."], "caution": "Some of these results are doubtful; see the notes after them.", "structure": {"cell": {"a": 4.048, "b": 10.643, "c": 10.646}, "sites": [["Zr", "4c", 0, 0.1909, 0.25], ["Zr", "8f", 0, 0.1434, 0.5577], ["O", "4c", 0, 0.753, 0.25], ["O", "8f", 0, 0.0436, 0.1156], ["N", "8f", 0, 0.2987, 0.0789]], "relaxed_in": "r²SCAN", "starting_structure": "a calculated one from the Materials Project"}, "values": {"has_imaginary_modes": false, "highest_frequency_cm-1": 785, "optical_frequencies_at_gamma_cm-1": [114, 114, 123, 131, 145, 164, 165, 173, 197, 199, 207, 211, 222, 229, 230, 246, 277, 291, 305, 308, 321, 330, 357, 393, 397, 434, 457, 459, 475, 476, 480, 510, 516, 516, 546, 547, 575, 587, 610, 632, 640, 640, 699, 707, 708], "highest_longitudinal_frequency_at_gamma_cm-1": 782, "frequencies_at_zone_boundary_cm-1": {"q = (1, 0, 0) ≡ (0, 1, 0)": [55, 85, 128, 130, 133, 140, 144, 150, 152, 158, 166, 169, 184, 194, 201, 228, 248, 250, 254, 264, 267, 285, 312, 324, 331, 356, 418, 422, 434, 463, 466, 475, 478, 505, 510, 516, 518, 541, 580, 587, 610, 618, 638, 640, 654, 681, 724, 766], "q = (0, 0, 1/2)": [61, 61, 68, 68, 118, 118, 147, 147, 163, 163, 175, 175, 197, 197, 203, 203, 240, 240, 269, 269, 304, 304, 328, 328, 361, 361, 429, 429, 449, 449, 471, 471, 494, 494, 516, 516, 552, 552, 561, 561, 630, 630, 630, 630, 702, 702, 708, 708], "q = (1, 0, 1/2) ≡ (0, 1, 1/2)": [87, 87, 110, 110, 145, 145, 146, 146, 161, 161, 168, 168, 182, 182, 214, 214, 245, 245, 257, 257, 285, 285, 312, 312, 366, 366, 398, 398, 449, 449, 470, 470, 498, 498, 511, 511, 552, 552, 552, 552, 630, 630, 640, 640, 660, 660, 745, 745], "q = (1/2, 1/2, 0)": [101, 120, 147, 150, 155, 155, 159, 167, 180, 180, 186, 218, 238, 241, 243, 266, 283, 291, 297, 314, 324, 325, 327, 336, 346, 355, 383, 414, 417, 423, 429, 450, 452, 452, 472, 499, 502, 505, 576, 577, 595, 598, 727, 733, 763, 770, 773, 778], "q = (1/2, 1/2, 1/2)": [118, 118, 133, 133, 160, 160, 171, 171, 181, 181, 211, 211, 227, 227, 249, 249, 280, 280, 307, 307, 324, 324, 348, 348, 363, 363, 382, 382, 421, 421, 439, 439, 454, 454, 485, 485, 504, 504, 577, 577, 596, 596, 730, 730, 766, 766, 776, 776]}, "dispersion_cm-1": {"(ζ, 0, 0)": {"ζ = 0": [0, 0, 0, 114, 114, 123, 131, 145, 164, 165, 173, 197, 199, 207, 211, 222, 229, 230, 250, 277, 291, 305, 308, 321, 330, 357, 393, 397, 457, 459, 475, 476, 480, 511, 516, 516, 546, 547, 570, 575, 610, 632, 640, 640, 699, 707, 708, 782], "ζ = 1/2*": [113, 123, 146, 146, 151, 152, 161, 168, 170, 178, 183, 213, 220, 248, 269, 275, 277, 290, 298, 304, 313, 324, 340, 340, 351, 360, 383, 411, 420, 424, 431, 443, 446, 458, 472, 499, 501, 508, 574, 575, 595, 597, 726, 730, 764, 772, 772, 779], "ζ = 1": [55, 85, 128, 130, 133, 140, 144, 150, 152, 158, 166, 169, 184, 194, 201, 228, 248, 250, 254, 264, 267, 285, 312, 324, 331, 356, 418, 422, 434, 463, 466, 475, 478, 505, 510, 516, 518, 541, 580, 587, 610, 618, 638, 640, 654, 681, 724, 766]}, "(0, ζ, 0)": {"ζ = 0": [0, 0, 0, 114, 114, 123, 131, 145, 164, 165, 173, 197, 199, 207, 211, 224, 229, 230, 246, 277, 291, 305, 308, 321, 330, 357, 393, 424, 434, 457, 459, 475, 476, 511, 516, 516, 546, 547, 575, 587, 610, 625, 640, 640, 678, 699, 707, 774], "ζ = 1/2*": [36, 55, 120, 121, 126, 135, 135, 143, 160, 160, 172, 174, 175, 193, 213, 237, 242, 243, 244, 258, 293, 300, 314, 317, 335, 347, 407, 434, 437, 445, 459, 475, 477, 508, 509, 516, 536, 545, 575, 587, 610, 619, 640, 649, 659, 685, 725, 770], "ζ = 1": [55, 85, 128, 130, 133, 140, 144, 150, 152, 158, 166, 169, 184, 194, 201, 228, 248, 250, 254, 264, 267, 285, 312, 324, 331, 356, 418, 422, 434, 463, 466, 475, 478, 505, 510, 516, 518, 541, 580, 587, 610, 618, 638, 640, 654, 681, 724, 766]}, "(0, 0, ζ)": {"ζ = 0": [0, 0, 0, 114, 116, 123, 131, 145, 164, 165, 173, 197, 199, 207, 211, 222, 229, 230, 246, 282, 291, 308, 321, 330, 357, 393, 397, 434, 449, 457, 475, 476, 480, 511, 516, 516, 520, 546, 575, 587, 610, 627, 632, 640, 699, 705, 707, 708], "ζ = 1/4*": [30, 36, 61, 92, 96, 136, 147, 153, 161, 163, 170, 178, 199, 203, 208, 211, 233, 245, 249, 279, 296, 307, 323, 331, 357, 375, 415, 438, 440, 464, 464, 474, 484, 508, 512, 520, 529, 551, 571, 574, 619, 628, 632, 637, 700, 704, 707, 708], "ζ = 1/2": [61, 61, 68, 68, 118, 118, 147, 147, 163, 163, 175, 175, 197, 197, 203, 203, 240, 240, 269, 269, 304, 304, 328, 328, 361, 361, 429, 429, 449, 449, 471, 471, 494, 494, 516, 516, 552, 552, 561, 561, 630, 630, 630, 630, 702, 702, 708, 708]}}, "density_of_states": {"bin_width_cm-1": 40, "percent_of_modes": [0, 1, 4, 9, 10, 6, 7, 8, 7, 4, 5, 8, 6, 4, 6, 2, 2, 3, 4, 3]}, "mean_frequency_cm-1": 375, "mean_frequency_by_element_cm-1": {"Zr": 226, "O": 410, "N": 547}, "debye_temperature_of_the_mean_frequency_K": 719, "widest_gap_cm-1": 0, "zero_point_energy_meV_per_atom": 69.7, "vibrational_free_energy_meV_per_atom": {"50 K": 70, "100 K": 68, "200 K": 61, "298 K": 46, "600 K": -35, "1000 K": -197}, "vibrational_entropy_J_per_K_mol_atoms": {"50 K": 0.8, "100 K": 3.7, "200 K": 11.1, "298 K": 17.8, "600 K": 32.6, "1000 K": 44.7}, "isochoric_heat_capacity_J_per_K_mol_atoms": {"50 K": 2.1, "100 K": 7.0, "200 K": 14.6, "298 K": 18.7, "600 K": 23.0, "1000 K": 24.2}, "isochoric_specific_heat_at_298_K_J_per_g_K": 0.428, "mean_on_site_force_constant_N_per_m": {"Zr": 339, "O": 189, "N": 265}, "rms_displacement_along_one_axis_at_298_K_Å": null, "rms_displacement_along_one_axis_at_0_K_Å": null, "rms_displacement_by_axis_at_298_K_Å": null}, "ground_state": {"method": "r²SCAN", "program": "dft", "energy_above_hull_meV_per_atom": 7, "magnetic_order": "none"}, "notes_on_the_results": {"notes": ["No mode is imaginary at the wavevectors that were calculated. Between them the interpolation dips to 32i cm⁻¹ in a few modes, which is probably its own error. Calculated directly at q = (1/4, 0, 0), where it gave 16i, the lowest mode is 61 cm⁻¹.", "The zone's boundary is listed only where a wave doubles the cell. The softest mode there has 85% of its kinetic energy on Zr, and moves the atoms mostly along a.", "The spectrum has no gap wider than 6 cm⁻¹.", "The displacements are unsettled and may be far off, and the sums at 50 to 200 K are less sure than the rest, since they rest on the longest waves, which the interpolation makes too soft."]}, "run_times": {"this_property": ["r²SCAN single point, 17 runs (16 atoms, 64 k-points): 19 to 41 s each on 4 vCPUs, summing to 8.6 min.", "r²SCAN single point, 56 runs: from 12 s (32 atoms, 32 k-points) to 87 s (128 atoms, 8 k-points) on 16 vCPUs, summing to 22 min.", "r²SCAN DFPT permittivity and Born charges with their ground state (16 atoms, 48 k-points, further k-points of its own for the field's response): 24 s on 16 vCPUs (AMD EPYC).", "phonopy, phonon spectrum and thermal properties from given force constants (16 atoms): 6 s on 4 vCPUs (AMD EPYC).", "phonopy, phonon density of states from given force constants (16 atoms): 4 s on 4 vCPUs (AMD EPYC).", "phonopy, phonon dispersion from given force constants (16 atoms): 2 s on 4 vCPUs (AMD EPYC).", "Together these used 6.6 vCPU-hours."]}}